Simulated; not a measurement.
{"fragment": "SiF2(CH3)2", "formula": "SiC2H6F2", "face": "Ru(0001)", "about": "Part of a network of reactions for the thermal atomic layer deposition of Ru on itself. The slab was cut from the crystal at rev-vdW-DF2's lattice (a = 2.711, c = 4.276 Å), and is 6.4 Å thick, with its lowest 50% of atoms held. In rev-vdW-DF2's tests of this slab with Cl, CO and an adatom, a finer k-mesh than the energies' moved an energy of adsorption by up to 0.01 eV (0.5%), a wider cell (where the site was the same) by 0.01 eV (0.6%), and more held layers by 0.07 eV (3.3%), where the percentages are of those energies' mean size.", "method": "Plane-wave PAW DFT. rev-vdW-DF2 made the structures and vibrations, from starts that learned potentials proposed, and r²SCAN+rVV10, optB88-vdW and RPBE are single points on those structures. optB88-vdW is close kin to rev-vdW-DF2, so their agreement shows little, and RPBE has no dispersion, so it binds large fragments too weakly. A star marks what is adsorbed. Each fragment is alone in its cell on a clean face, where a film that grows is crowded and rough. Energies are electronic, with no zero-point energy unless they say so. The slab is Ru64, with its lowest 32 atoms held, in a cell of 1.02 nm² by 25 Å, with a dipole correction. Its k-mesh is 2×2 shifted for structures and 3×3 shifted for energies, which are extrapolated from a Gaussian smearing of 0.2 eV. Each energy had a search for lower electronic states. rev-vdW-DF2's also tested for a magnet, and the other methods have spin only where it found one. Free molecules and solids were relaxed in rev-vdW-DF2 too, in cells and meshes of their own, and each method has one cutoff for them and the slab. Atoms count as bonded within 1.22 times the sum of their covalent radii plus 0.1 Å, and hollows of different stacking aren't told apart. Wavenumbers are with the slab held still, so by the reduced mass the stretch of a bond to one of its atoms is too low, by up to about half where that atom is much the lighter.", "search": "The learned potential PET-MAD relaxed 112 starts, which were made by bringing the free molecule down onto the face, so a form that lies behind a barrier isn't among them. It then tried 96 changes to the lowest. Another learned potential relaxed 144 more starts. DFT relaxed 5 of the proposed structures.", "known_errors": ["Against 9 binding energies of H, O and small molecules on Ru, Rh and Ir, derived from measurements, the mean absolute error was 0.33 eV (29% of the mean size) in rev-vdW-DF2, 0.49 (43%) in r²SCAN+rVV10, 0.33 (29%) in optB88-vdW and 0.29 (25%) in RPBE. In rev-vdW-DF2, all of them were too strong. RPBE's error is mostly that of NH₃ and two alkanes, which it binds too weakly or not at all. In rev-vdW-DF2, 7 differences between them of over 0.2 eV (0.61 on average) were 25% off, and 100% had the right sign. So rev-vdW-DF2 missed our pass mark (0.2 eV and 25%, with differences under 50% off and 85% right in sign). Trends between faces are barely tested. No measured case had a halogen, a precursor or a large ligand, or was on Mo or a compound.", "A random 75 early fragments were searched again, about three times as hard and from another seed. In rev-vdW-DF2 that found a state over 0.1 eV lower (3% of a mean formation energy) in 6 of them, by at most 0.8 eV. The larger ones among them had had about 50 to 65 starts on PET-MAD, where later ones have 112."], "adsorption_energy_eV": {"reaction": "SiF2(CH3)2(g) → SiF2(CH3)2*", "rev-vdW-DF2": -0.4, "r²SCAN+rVV10": -0.57, "optB88-vdW": -0.5, "RPBE": 0.28, "range": "0.85 eV, 194% of their mean size (0.17 eV without RPBE)", "signs": "differ, but only by RPBE's"}, "formation_energy_eV": {"reaction": "2 CH4(g) + SiH4(g) + 2 HF(g) → SiF2(CH3)2* + 4 H2(g)", "rev-vdW-DF2": -2.72, "r²SCAN+rVV10": -3.04, "optB88-vdW": -2.94, "RPBE": -1.59, "range": "1.45 eV, 56% of their mean size (0.32 eV without RPBE)", "signs": "agree"}, "desorption": {"about": "Whole, by detailed balance with an ideal gas, assuming that every collision sticks with no barrier, on 15 sites a nm². It may react sooner. The adsorbate's atoms vibrate harmonically on a rigid slab, with imaginary modes and those under 50 cm⁻¹ raised to that, which understates the entropy of what is loosely bound.", "°C": [200, 300, 400], "rev-vdW-DF2_zero_point_change_on_adsorbing_eV": -0.0, "free_energy_of_adsorption_at_10_Pa_eV": {"rev-vdW-DF2": [0.76, 0.99, 1.22], "r²SCAN+rVV10": [0.59, 0.82, 1.05], "optB88-vdW": [0.66, 0.89, 1.11]}, "log10_rate_constant_per_s": {"rev-vdW-DF2": [12.0, 12.6, 13.0], "r²SCAN+rVV10": [10.2, 11.1, 11.7], "optB88-vdW": [10.9, 11.7, 12.2], "range": [1.8, 1.5, 1.3]}, "unbound_at_this_structure_or_too_weakly_bound_for_a_rate_in": ["RPBE"]}, "in_rev-vdW-DF2": {"bonded": "no bond to the slab", "bonds_to_the_slab_Å": "none, and the nearest contact is 2.54 Å", "own_bonds_Å": {"C1–Si5": 1.85, "Si5–C6": 1.85, "Si5–F10": 1.61, "Si5–F11": 1.64}, "bader_charge_e": -0.06, "bader_charges_e": {"C1": -0.77, "Si5": 3.04, "C6": -0.77, "F10": -0.85, "F11": -0.88}, "work_function_eV": {"clean": 5.3, "with_it": 4.96}, "largest_move_of_a_slab_atom_Å": 0.02, "wavenumbers_cm-1": "9 17 26 54 58 68 146 157 184 206 237 303 316 619 682 720 734 770 805 843 899 1250 1250 1381 1390 1392 1400 2914 2917 2990 2991 3023 3023", "structure_Å": "C1 0.00 0.00 3.76; H2 -0.86 -0.68 3.70; H3 -0.04 0.66 2.87; H4 -0.11 0.63 4.65; Si5 1.59 -0.93 3.81; C6 3.15 0.06 3.75; H7 3.16 0.72 2.87; H8 4.03 -0.59 3.70; H9 3.24 0.69 4.65; F10 1.61 -1.88 5.11; F11 1.61 -2.00 2.56"}, "run_times": ["a search for a fragment's poses with the learned potential PET-MAD (75 atoms): 575 s on 16 vCPUs (AMD EPYC).", "relaxations with a learned potential, and not DFT (75 atoms): 16 s on one shared H100.", "rev-vdW-DF2 relaxation of a slab, 6 runs (64 to 75 atoms): 29 to 369 s each on 16 vCPUs (AMD EPYC, Intel Xeon).", "rev-vdW-DF2 single point on a slab, with a search for lower electronic states, 3 runs (64 to 75 atoms): 18 to 388 s each on 16 vCPUs (AMD EPYC).", "r²SCAN+rVV10 single point on a slab, with a search for lower electronic states, 2 runs (64 to 75 atoms): 115 to 167 s each on 16 vCPUs (AMD EPYC).", "optB88-vdW single point on a slab, with a search for lower electronic states, 2 runs (64 to 75 atoms): 35 to 65 s each on 16 vCPUs (AMD EPYC).", "RPBE single point on a slab, with a search for lower electronic states, 2 runs (64 to 75 atoms): 31 to 81 s each on 16 vCPUs (AMD EPYC).", "rev-vdW-DF2 force constants of an adsorbate by finite differences in the DFT code, 2 runs (75 atoms): 822 to 1,081 s each on 16 vCPUs (Intel Xeon)."]}